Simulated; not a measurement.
{"material": "amorphous SiO₂/largely crystalline HfO₂ with an oxide layer of 50% Ac and 50% Tl, at 3.6×10¹⁴ cations/cm²", "family": "thinner and thicker dipole layers between amorphous silica and largely crystalline hafnia", "design": {"dopant": "Ac", "codopant": "Tl", "share": 50, "cations": 4}, "added_cations_1e14_per_cm2": {"Ac": 1.81, "Tl": 1.81}, "method": "Learned potentials made this structure. NEP89 quenched the two films, and PET-MAD relaxed them, and then, with every mass set to 25 u, melted the middle of the stack at 5000 K, held it at 3200 K for 4.5 ps, cooled it to 1400 K in 9 ps and then to 100 K, and relaxed it. r²SCAN at 500 eV (PAW, Γ point, dipole correction) then relaxed it for up to 12 steps, towards 0.12 eV/Å. Atoms tagged 0 stayed where the potentials put them, and those tagged 2 moved as one body. The undoped stacks' and crystalline oxides' values were calculated beforehand in the DFT code, with the same PAW files. A threshold shift is the vacuum step of a blank, which is the same stack with a layer of HfO₂, less this stack's. The blank's layer has as many cations as this one. What HSE06 adds to the blank is taken from a blank with eight. No cell was tested for whether bonds still join the silica to the hafnia.", "check_against_measurements": "At this dose the method failed its check. With La, Al and Y, mean shifts from the blank were 0.165 V off, where predicting no shift gives 0.166, though the three came out in the measured order. From the stack with no layer, which wasn't the check's zero, they were 0.05 V off. The measured values were interpolated or scaled from other doses, and the other elements and quantities are unchecked at this one. No measured shift was compared for Ac. No measured shift was compared for Tl.", "limits": "There is no silicon channel, gate metal or fixed charge, and the layer was put at the interface by hand. The potentials have no explicit long-range electrostatics. PET-MAD's energies favour large dipoles more than r²SCAN's do, so it probably exaggerates differences between layers. The slab's free faces can set its gap. The melt's height is fixed by an assumed volume for each oxide, which the added thickness mostly repeats.", "note": "This is one small glass. Its step scatters from glass to glass by 0.6 to 1.2 V, depending on the layer, so only the mean of many is a prediction. A state's shares are as the DFT code divides it among the atoms, and another division would give other shares.", "zero_of_the_shifts": "The blank only adds HfO₂ to HfO₂, which should shift nothing, yet its vacuum step lies 0.21 ± 0.05 V from that of the stack with no layer, for an unknown cause. So the zero of these shifts is unsure by about that much, and those from the blank were mostly more negative than the measured ones.", "threshold_shift_of_all_cells_V": {"mean": -0.551, "standard_error": 0.073, "cells": 127, "mean_from_the_stack_with_no_layer": -0.332}, "r2SCAN": {"vacuum_step_hafnia_less_silica_eV": -1.646, "slab_gap_eV": 3.346, "highest_filled_state_shares": {"O": 0.64, "Si": 0.03, "Hf": 0.02, "Tl": 0.32, "Ac": 0.0}, "lowest_empty_state_shares": {"O": 0.4, "Si": 0.0, "Hf": 0.6, "Tl": 0.0, "Ac": 0.0}, "threshold_shift_V": 0.244, "largest_force_left_eV_per_angstrom": 0.047, "dopants": {"Ac": {"effective_coordination_number": 5.37, "oxygen_bond_angstrom": 2.514, "share_of_its_oxygens_on_Si": 0.82, "share_of_its_oxygens_on_Hf": 0.36}, "Tl": {"effective_coordination_number": 8.45, "oxygen_bond_angstrom": 3.015, "share_of_its_oxygens_on_Si": 0.84, "share_of_its_oxygens_on_Hf": 0.37}}, "Si_O_Si_bridges": 41, "oxygens_on_one_Si": 14, "O_O_bonds": 0}, "structure_from_the_learned_potentials": {"cell_angstrom": [10.5, 10.5, 28.0], "elements": "O O O Si O Si Si Si Si O O O Si O O Si O O Si O Si O O Si O Si O Si O Si O O O O O Si O O Si O Si O O O O O O Si O O O O O O O Si O Si Si Si Si O Si O O O O O Si O O O O Hf O Hf Hf O O O O O O O O O Hf Hf O O O Hf O Hf O O O O Hf O Hf O O O Hf O Hf Hf O O O O Hf Hf Hf O Hf Hf O Hf O O O Hf Hf Hf O O O Hf O Hf O O O O O O O O Hf O O O O Tl Ac Ac O O O Tl", "tags": "10100111100101111100001100001000111111010101001000010001111010110101010022122122122221112121112222212211211121221221111211112212122111212111122211111111", "positions_angstrom": [[1.857, 4.717, 10.718], [8.64, 5.703, 7.553], [2.594, 9.884, 9.023], [5.654, 4.928, 6.743], [6.681, 10.021, 8.852], [6.351, 1.092, 9.093], [3.353, 3.142, 14.4], [1.817, 4.888, 12.397], [1.184, 4.564, 9.211], [6.353, 4.644, 8.19], [8.553, 8.902, 7.435], [2.596, 3.512, 12.97], [1.719, 0.686, 8.534], [9.492, 1.864, 11.217], [8.164, 5.937, 13.012], [6.33, 2.876, 15.132], [5.238, 1.128, 10.281], [0.031, 10.168, 12.089], [2.967, 1.622, 5.965], [2.766, 3.223, 5.654], [8.082, 9.222, 8.932], [2.188, 3.916, 8.023], [9.242, 10.011, 9.799], [10.24, 0.452, 10.739], [8.873, 7.211, 5.406], [7.969, 4.474, 8.4], [9.904, 9.843, 5.394], [2.728, 4.519, 6.607], [0.235, 5.053, 12.796], [0.227, 0.651, 5.935], [0.451, 7.987, 6.775], [4.494, 1.259, 5.471], [6.289, 0.883, 12.709], [10.254, 7.618, 13.445], [8.19, 4.277, 9.992], [3.072, 8.361, 9.344], [1.016, 1.08, 9.936], [7.499, 7.857, 9.624], [8.563, 2.838, 6.012], [3.871, 10.197, 12.214], [8.208, 5.837, 5.982], [7.709, 1.864, 9.56], [2.876, 1.287, 7.559], [0.982, 2.876, 16.923], [8.455, 3.114, 7.626], [5.592, 3.574, 5.878], [2.639, 6.13, 13.079], [9.53, 8.482, 6.221], [0.432, 0.506, 7.55], [6.58, 5.996, 5.935], [1.726, 0.815, 5.273], [2.281, 7.867, 10.636], [4.114, 5.325, 6.869], [0.811, 6.047, 8.562], [7.326, 1.817, 5.597], [6.746, 6.764, 13.101], [6.246, 9.36, 11.32], [5.3, 0.18, 11.663], [6.076, 8.002, 10.453], [1.43, 6.865, 7.31], [9.008, 2.836, 10.015], [1.761, 5.754, 6.158], [9.714, 6.113, 13.586], [10.422, 3.495, 9.366], [8.563, 4.352, 5.326], [6.133, 6.787, 11.538], [5.712, 1.647, 7.71], [4.699, 8.077, 9.596], [5.797, 2.002, 6.139], [9.614, 5.601, 15.156], [2.737, 7.598, 7.94], [9.898, 2.016, 5.631], [8.127, 3.077, 20.914], [9.601, 10.076, 22.298], [3.194, 4.424, 15.342], [9.602, 3.076, 22.299], [1.763, 8.326, 21.195], [6.932, 8.394, 19.011], [0.396, 4.824, 22.666], [2.876, 6.576, 20.911], [5.011, 2.931, 14.172], [5.597, 6.578, 20.717], [8.455, 1.328, 22.727], [3.204, 4.826, 22.725], [8.125, 6.58, 20.915], [3.686, 2.742, 18.189], [5.523, 3.015, 18.567], [5.828, 6.677, 18.358], [0.396, 8.327, 22.669], [4.753, 6.275, 16.802], [5.596, 10.077, 20.718], [5.426, 9.964, 18.641], [4.4, 8.191, 18.514], [2.861, 8.536, 17.141], [0.35, 3.076, 20.711], [5.645, 1.326, 22.674], [2.879, 3.077, 20.91], [8.456, 8.329, 22.727], [4.35, 3.075, 22.301], [3.853, 0.017, 17.601], [7.014, 1.328, 21.202], [3.203, 1.327, 22.724], [1.861, 6.828, 17.01], [9.0, 0.11, 18.202], [7.015, 4.828, 21.201], [8.724, 9.996, 15.755], [0.692, 6.546, 18.53], [0.334, 9.988, 18.61], [0.347, 10.075, 20.712], [6.458, 4.799, 18.891], [0.348, 6.577, 20.712], [8.457, 4.829, 22.726], [8.198, 8.703, 17.221], [7.012, 8.328, 21.204], [1.766, 4.825, 21.195], [1.243, 1.342, 19.009], [3.904, 6.221, 14.978], [2.457, 1.564, 17.127], [8.735, 2.968, 17.431], [4.347, 10.076, 22.302], [1.682, 8.409, 19.087], [6.977, 4.312, 15.395], [1.502, 4.755, 19.119], [8.433, 4.996, 16.543], [1.764, 1.327, 21.195], [9.601, 6.577, 22.298], [9.707, 5.205, 18.146], [5.645, 4.826, 22.671], [7.488, 6.775, 17.026], [4.348, 6.575, 22.301], [5.6, 3.076, 20.717], [7.864, 1.186, 16.856], [5.506, 6.043, 13.87], [6.575, 10.012, 17.033], [3.203, 8.326, 22.723], [1.462, 10.082, 16.935], [0.396, 1.328, 22.666], [6.551, 1.318, 19.013], [3.27, 8.18, 15.172], [9.853, 8.126, 18.125], [0.096, 3.335, 18.531], [2.875, 10.077, 20.911], [8.124, 10.078, 20.914], [5.644, 8.326, 22.676], [2.883, 1.783, 15.144], [4.825, 10.364, 14.701], [8.257, 10.099, 13.389], [1.924, 8.644, 12.745], [7.527, 1.773, 14.882], [7.028, 8.189, 13.773], [5.991, 2.34, 16.68], [5.203, 4.127, 11.286]]}, "structure_after_r2SCAN": {"cell_angstrom": [10.5, 10.5, 28.0], "elements": "O O O Si O Si Si Si Si O O O Si O O Si O O Si O Si O O Si O Si O Si O Si O O O O O Si O O Si O Si O O O O O O Si O O O O O O O Si O Si Si Si Si O Si O O O O O Si O O O O Hf O Hf Hf O O O O O O O O O Hf Hf O O O Hf O Hf O O O O Hf O Hf O O O Hf O Hf Hf O O O O Hf Hf Hf O Hf Hf O Hf O O O Hf Hf Hf O O O Hf O Hf O O O O O O O O Hf O O O O Tl Ac Ac O O O Tl", "tags": "10100111100101111100001100001000111111010101001000010001111010110101010022122122122221112121112222212211211121221221111211112212122111212111122211111111", "positions_angstrom": [[1.771, 4.685, 10.678], [8.64, 5.703, 7.553], [2.562, 9.876, 9.024], [5.654, 4.928, 6.743], [6.681, 10.021, 8.852], [6.328, 1.085, 9.084], [3.12, 3.004, 14.255], [1.619, 4.784, 12.328], [1.145, 4.548, 9.172], [6.353, 4.644, 8.19], [8.553, 8.902, 7.435], [2.346, 3.374, 12.85], [1.719, 0.686, 8.534], [9.48, 1.879, 11.197], [7.96, 5.842, 12.914], [6.118, 2.769, 14.915], [5.147, 1.109, 10.194], [0.004, 10.188, 12.076], [2.967, 1.622, 5.965], [2.766, 3.223, 5.654], [8.082, 9.222, 8.932], [2.188, 3.916, 8.023], [9.231, 10.027, 9.796], [10.244, 0.477, 10.728], [8.873, 7.211, 5.406], [7.969, 4.474, 8.4], [9.904, 9.843, 5.394], [2.728, 4.519, 6.607], [0.027, 4.946, 12.684], [0.227, 0.651, 5.935], [0.451, 7.987, 6.775], [4.494, 1.259, 5.471], [6.149, 0.96, 12.595], [10.053, 7.535, 13.275], [8.192, 4.28, 9.99], [3.07, 8.36, 9.333], [1.016, 1.106, 9.926], [7.494, 7.875, 9.658], [8.563, 2.838, 6.012], [3.76, 10.187, 12.108], [8.208, 5.837, 5.982], [7.665, 1.874, 9.576], [2.876, 1.287, 7.559], [0.684, 2.772, 16.701], [8.455, 3.114, 7.626], [5.592, 3.574, 5.878], [2.432, 5.998, 13.058], [9.53, 8.482, 6.221], [0.432, 0.506, 7.55], [6.58, 5.996, 5.935], [1.726, 0.815, 5.273], [2.298, 7.799, 10.598], [4.114, 5.325, 6.869], [0.811, 6.047, 8.562], [7.326, 1.817, 5.597], [6.577, 6.724, 13.067], [6.182, 9.376, 11.318], [5.182, 0.192, 11.584], [6.035, 8.024, 10.43], [1.43, 6.865, 7.31], [8.989, 2.834, 9.989], [1.761, 5.754, 6.158], [9.519, 6.039, 13.447], [10.389, 3.475, 9.299], [8.563, 4.352, 5.326], [5.996, 6.807, 11.503], [5.712, 1.647, 7.71], [4.703, 8.132, 9.524], [5.797, 2.002, 6.139], [9.425, 5.572, 15.035], [2.737, 7.598, 7.94], [9.898, 2.016, 5.631], [7.755, 2.98, 20.698], [9.228, 9.979, 22.083], [2.949, 4.258, 15.225], [9.23, 2.979, 22.083], [1.391, 8.228, 20.98], [6.616, 8.304, 18.803], [0.024, 4.727, 22.451], [2.504, 6.478, 20.695], [4.773, 2.84, 13.993], [5.225, 6.48, 20.501], [8.083, 1.23, 22.512], [2.832, 4.729, 22.509], [7.753, 6.482, 20.699], [3.38, 2.606, 18.012], [5.209, 2.937, 18.34], [5.551, 6.537, 18.171], [0.024, 8.229, 22.454], [4.501, 5.928, 16.702], [5.224, 9.979, 20.502], [5.123, 9.857, 18.418], [4.121, 8.066, 18.224], [2.538, 8.471, 16.963], [-0.022, 2.978, 20.495], [5.272, 1.228, 22.458], [2.506, 2.979, 20.695], [8.084, 8.231, 22.512], [3.978, 2.978, 22.085], [3.537, -0.096, 17.405], [6.642, 1.23, 20.987], [2.831, 1.23, 22.508], [1.579, 6.73, 16.804], [8.656, 0.0, 18.064], [6.643, 4.73, 20.985], [8.505, 9.94, 15.622], [0.384, 6.45, 18.298], [-0.01, 9.891, 18.396], [-0.025, 9.978, 20.496], [6.196, 4.684, 18.763], [-0.024, 6.479, 20.496], [8.085, 4.732, 22.511], [7.883, 8.597, 16.977], [6.64, 8.23, 20.988], [1.393, 4.727, 20.98], [0.915, 1.245, 18.807], [3.665, 6.068, 14.869], [2.15, 1.458, 16.926], [8.455, 2.88, 17.26], [3.975, 9.978, 22.086], [1.353, 8.32, 18.88], [6.812, 4.191, 15.104], [1.184, 4.665, 18.91], [8.171, 4.918, 16.327], [1.392, 1.229, 20.979], [9.229, 6.479, 22.083], [9.409, 5.113, 17.94], [5.273, 4.728, 22.456], [7.183, 6.655, 16.829], [3.976, 6.478, 22.086], [5.228, 2.978, 20.501], [7.592, 1.092, 16.691], [5.305, 6.002, 13.796], [6.283, 9.931, 16.826], [2.831, 8.229, 22.507], [1.132, 10.01, 16.734], [0.024, 1.23, 22.451], [6.203, 1.228, 18.805], [3.112, 8.054, 15.074], [9.545, 8.033, 17.882], [-0.207, 3.232, 18.309], [2.503, 9.979, 20.696], [7.752, 9.98, 20.699], [5.272, 8.229, 22.46], [2.66, 1.633, 14.977], [4.671, 10.229, 14.538], [8.119, 10.084, 13.211], [1.788, 8.553, 12.69], [7.319, 1.664, 14.731], [6.908, 8.113, 13.796], [5.738, 2.298, 16.473], [5.184, 3.996, 11.314]]}, "run_times": ["melt and quench of 2 cells with the learned potential PET-MAD, 64 runs (152 atoms): 2,760 to 8,044 s each on 4 vCPUs (AMD EPYC).", "r²SCAN relaxation, 127 runs (152 atoms): 263 to 1,882 s each on 16 vCPUs (AMD EPYC, Intel Xeon).", "HSE06 single point, 4 runs (152 atoms): 665 to 1,235 s each on 16 vCPUs (AMD EPYC, Intel Xeon)."]}